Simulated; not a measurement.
{"formula": "Sr2Mn2SnO8", "space_group": "C2/m", "property": "dielectric response", "method": {"name": "r²SCAN+U (U = 1.7 eV on Mn) finite displacements for the vibrations and the Born charges, by forces and Berry phases, and HSE06 perturbation theory for the electronic permittivity, at 0 K, in its magnetic order", "program": "dft", "known_error": "In our tests of this method on magnetic insulators in which HSE06 gave a value, most of them with a U, the electronic permittivity was typically 5% from the measured one (12 crystals, whose mean errors reached 10%), and the static one typically 7% (15, many measured at room temperature, whose mean errors reached 21%)."}, "notes": ["Perturbation theory here doesn't take r²SCAN with spin, so the electronic permittivity is HSE06's, on the same structure.", "The indices and the reflectance, at normal incidence, hold well below the gap and above the vibrations, and the polarisability is by Clausius and Mossotti's relation. A single permittivity is a mean over directions, and the single index and the reflectance follow from the mean electronic permittivity. The principal indices are listed lowest first, and the birefringence is their spread.", "Tensors have x along a and y in the plane of a and b, and a Born tensor is that of the atom at its site's listed position, with a row for each direction of the field. An element's sites are numbered in the structure's order.", "The listed frequencies are harmonic, at Γ and transverse, with each degenerate set given once. Stability away from Γ wasn't calculated.", "The values leave out spin–orbit coupling.", "The remaining notes are on the crystal's structure and ground state.", "In our tests on oxides, the gap in r²SCAN with a U missed measured ones by 0.5 eV on average, and was about as often too wide as too narrow.", "r²SCAN+U can choose the wrong magnetic order, or give one to a crystal that really has none."], "values": {"static_permittivity": 12.2, "electronic_permittivity": 4.23, "ionic_permittivity": 7.94, "refractive_index": 2.06, "principal_refractive_indices": [1.841, 2.088, 2.225], "birefringence": 0.384, "reflectance_below_the_gap": 0.12, "electronic_polarisability_Å3_per_formula_unit": 21.5, "static_permittivity_tensor": [[8.37, 0, -0.34], [0, 17.4, 0], [-0.34, 0, 10.7]], "electronic_permittivity_tensor": [[3.4, 0, -0.12], [0, 4.95, 0], [-0.12, 0, 4.34]], "born_charges_e": [{"site": "Sr", "mean": 2.65, "tensor": [[3.29, 0, 0.42], [0, 2.12, 0], [0.67, 0, 2.55]]}, {"site": "Mn", "mean": 3.69, "tensor": [[1.64, 0, 0.06], [0, 5.64, 0], [0.21, 0, 3.8]]}, {"site": "Sn", "mean": 3.9, "tensor": [[2.91, 0, -1.47], [0, 3.83, 0], [-2.28, 0, 4.96]]}, {"site": "O1", "mean": -2.23, "tensor": [[-1.62, 0, 0.11], [0, -3.11, 0], [0.35, 0, -1.96]]}, {"site": "O2", "mean": -1.95, "tensor": [[-1.73, 0, 0.42], [0, -3.23, 0], [0.44, 0, -0.89]]}, {"site": "O3", "mean": -2.06, "tensor": [[-1.51, -0.19, -0.13], [-0.25, -1.67, 0.25], [-0.26, 0.05, -2.99]]}], "infrared_active_frequencies_cm-1": [139, 148, 166, 197, 206, 287, 300, 334, 364, 378, 392, 475, 503, 541, 543, 579, 603, 635], "permittivity_that_each_adds": [0.59, 0.03, 0.35, 0.99, 0.05, 0.62, 0.91, 2.27, 0.05, 0.2, 0.35, 0.19, 0.8, 0.17, 0.08, 0.07, 0.19, 0.04], "other_optical_frequencies_cm-1": [145, 151, 164, 217, 264, 267, 313, 364, 378, 405, 416, 426, 471, 530, 547, 557, 634, 662], "highest_polar_longitudinal_frequency_cm-1": 695}, "structure": {"cell": {"a": 11.716, "b": 5.927, "c": 5.321, "beta": 109.77}, "sites": [["Sr", "4i", 0.2775, 0, 0.3213], ["Mn", "4g", 0, 0.2605, 0], ["Sn", "2c", 0, 0, 0.5], ["O", "4i", 0.0936, 0, 0.9122], ["O", "4i", 0.405, 0, 0.0445], ["O", "8j", 0.0973, 0.2323, 0.368]], "relaxed_in": "r²SCAN+U (U = 1.7 eV on Mn)", "starting_structure": "a calculated one from the Open Quantum Materials Database"}, "ground_state": {"method": "r²SCAN+U", "program": "dft", "energy_above_hull_meV_per_atom": 53, "magnetic_order": "antiferromagnetic"}, "notes_on_the_results": {"notes": ["Of the 7.94 that the ions add to the mean permittivity, 2.27 comes from the vibration at 334 cm⁻¹ (kinetic energy 75% O and 21% Mn), 0.99 from that at 197 cm⁻¹ (62% Sr, 19% O and 16% Sn) and 0.91 from that at 300 cm⁻¹ (93% O). The lowest vibration that adds 0.1 or more is at 139 cm⁻¹ (62% Sr, 21% Mn and 14% O), and adds 0.59. The polar vibrations' mean frequency, weighted by what each adds and taken over inverse squares, is 259 cm⁻¹.", "The lowest optical vibration's kinetic energy is 62% Sr, 21% Mn and 14% O, and the highest one's 96% O.", "The structure's symmetry forbids piezoelectricity.", "For comparison, the crystal was relaxed again and calculated wholly in PBEsol, with a U of 3.9 eV on Mn. Its volume there is 0.5% smaller. Its gap on the k-mesh is then 1.62 eV. That gives a mean electronic permittivity of 4.88 and a static one of 12.3, with the lowest vibration at 139 cm⁻¹. That relaxation, and any run in PBEsol with phonons or Berry phases, count in this record's times, but not in its values."]}, "run_times": {"this_property": ["r²SCAN+U finite-difference Γ-point phonons with their ground state (26 atoms, 64 k-points, spin-polarised): 16 min on 16 vCPUs (Intel Xeon).", "r²SCAN+U single point with Berry-phase polarisation, 24 runs (26 atoms, 75 k-points, spin-polarised): 15 to 94 s each on 16 vCPUs, summing to 19 min.", "HSE06 single point (26 atoms, 15 k-points, spin-polarised): 15 s on 16 vCPUs (AMD EPYC).", "HSE06 DFPT permittivity and Born charges with their ground state (26 atoms, 15 k-points, further k-points of its own for the field's response, spin-polarised): 3.4 min on 32 vCPUs (AMD EPYC).", "PBEsol+U single point (26 atoms, 30 k-points, spin-polarised): 15 s on 4 vCPUs (AMD EPYC).", "PBEsol+U single point (26 atoms, 120 k-points, spin-polarised): 17 s on 16 vCPUs (AMD EPYC).", "PBEsol+U relaxation (26 atoms, 30 k-points, spin-polarised, 6 steps): 11 s on 16 vCPUs (AMD EPYC).", "PBEsol+U single point with band energies, 3 runs (26 atoms, 120 k-points, spin-polarised): from 24 s (bands at 40 k-points) to 30 s (bands at 56 k-points) on 16 vCPUs (AMD EPYC), summing to 82 s.", "PBEsol+U DFPT Γ-point phonons, permittivity and Born charges with their ground state (26 atoms, 64 k-points, further k-points of its own for the field's response, spin-polarised): 3.9 min on 16 vCPUs (Intel Xeon).", "Together these used 13 vCPU-hours."]}}